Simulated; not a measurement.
{"formula": "RhBr3", "space_group": "C2/m", "property": "dielectric response", "method": {"name": "r²SCAN perturbation theory for the field, and r²SCAN+rVV10 finite displacements for the vibrations, at 0 K", "program": "dft", "known_error": "In our tests against measurements, in r²SCAN, electronic permittivities over 5, in transition metals' compounds, were typically 16% too high (12 crystals), and static ones under 20 in those compounds were 13% off (10, mostly measured at room temperature)."}, "notes": ["In our tests on crystals that have gaps under 1.5 eV and no Pb or Bi, the electronic permittivity was up to 40% off.", "The indices and the reflectance, at normal incidence, hold well below the gap and above the vibrations, and the polarisability is by Clausius and Mossotti's relation. A single permittivity is a mean over directions, and the single index and the reflectance follow from the mean electronic permittivity. The principal indices are listed lowest first, and the birefringence is their spread.", "Tensors have x along a and y in the plane of a and b, and a Born tensor is that of the atom at its site's listed position, with a row for each direction of the field. An element's sites are numbered in the structure's order.", "The listed frequencies are harmonic, at Γ and transverse, with each degenerate set given once. Stability away from Γ wasn't calculated.", "The remaining notes are on the crystal's structure and ground state.", "In our tests on compounds of Rh, Ir, Pd, Pt or Au with oxygen or a halogen, the gap in r²SCAN+rVV10 was typically 30 to 50% narrower than HSE06's, which may itself be too wide."], "values": {"static_permittivity": 6.74, "electronic_permittivity": 6.18, "ionic_permittivity": 0.56, "refractive_index": 2.49, "principal_refractive_indices": [2.172, 2.626, 2.631], "birefringence": 0.458, "reflectance_below_the_gap": 0.182, "electronic_polarisability_Å3_per_formula_unit": 15.6, "static_permittivity_tensor": [[7.65, 0, -0.07], [0, 7.57, 0], [-0.07, 0, 5.02]], "electronic_permittivity_tensor": [[6.92, 0, -0.1], [0, 6.9, 0], [-0.1, 0, 4.72]], "born_charges_e": [{"site": "Rh", "mean": 1.42, "tensor": [[1.83, 0, 0.02], [0, 1.79, 0], [-0.02, 0, 0.64]]}, {"site": "Br1", "mean": -0.51, "tensor": [[-0.14, 0, -0.75], [0, -1.09, 0], [-0.39, 0, -0.3]]}, {"site": "Br2", "mean": -0.45, "tensor": [[-0.84, -0.38, 0.37], [-0.37, -0.35, -0.61], [0.2, -0.31, -0.17]]}], "infrared_active_frequencies_cm-1": [81, 109, 112, 177, 178, 196, 249, 250, 258], "permittivity_that_each_adds": [0.08, 0.1, 0.08, 0.0, 0.0, 0.0, 0.15, 0.14, 0.02], "other_optical_frequencies_cm-1": [78, 80, 113, 117, 144, 145, 175, 176, 200, 233, 243, 244], "highest_polar_longitudinal_frequency_cm-1": 259}, "structure": {"cell": {"a": 6.297, "b": 10.908, "c": 6.337, "beta": 108.15}, "sites": [["Rh", "4g", 0, 0.1666, 0], ["Br", "4i", 0.2235, 0, 0.2348], ["Br", "8j", 0.2472, 0.3254, 0.2325]], "relaxed_in": "r²SCAN+rVV10", "starting_structure": "a calculated one from the Materials Project"}, "ground_state": {"method": "r²SCAN+rVV10", "program": "dft", "energy_above_hull_meV_per_atom": 0, "magnetic_order": "none"}, "notes_on_the_results": {"notes": ["Light that passes straight through the layers has indices of 2.626 and 2.629, which differ by 0.004.", "For a field straight across the layers the static permittivity is 5.02. Of the 0.56 that the ions add to the mean permittivity, 0.15 comes from the vibration at 249 cm⁻¹ (kinetic energy 66% Rh and 34% Br), 0.14 from that at 250 cm⁻¹ (66% Rh and 34% Br) and 0.10 from that at 109 cm⁻¹ (97% Br). The polar vibrations' mean frequency, weighted by what each adds and taken over inverse squares, is 134 cm⁻¹.", "The lowest optical vibration's kinetic energy is 100% Br, and the highest one's 67% Rh and 33% Br.", "The structure's symmetry forbids piezoelectricity."]}, "run_times": {"this_property": ["r²SCAN+rVV10 finite-difference Γ-point phonons with their ground state (8 atoms, 80 k-points): 31 s on 16 vCPUs (AMD EPYC).", "r²SCAN DFPT permittivity and Born charges with their ground state (8 atoms, 80 k-points, further k-points of its own for the field's response): 17 s on 16 vCPUs (AMD EPYC).", "Together these used 13 vCPU-minutes."]}}